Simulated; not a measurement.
{"formula": "CaSiN2", "space_group": "Pbca", "property": "point defect", "of": {"defect": "interstitial Si"}, "method": {"name": "r²SCAN supercell at one k-point, searched from several starting structures in PBEsol, relaxed in VASP, given its energies by single points in our DFT code, corrected for its size, and set against HSE06's band edges", "program": "VASP 6.6.1 for the supercells' structures, with our DFT code for their energies, our DFT code for the band edges and the permittivity, and pydefect 0.10.1 for the correction", "known_error": "This sort of defect wasn't checked systematically, but donors' levels deeper than 0.1 eV were 0.4 eV from measured ones on average, and anion vacancies' 0.6 eV; formation energies were 0.5 eV off for Schottky and Frenkel pairs, nearly all in halides, and a like calculation of neutral oxygen vacancies was 0.8 eV off. All those tests but the oxygen vacancies' had VASP's energies for the supercells, and not our DFT code's. The cells weren't relaxed again in our DFT code, which would usually change the energies only slightly. A capture's relaxation and emission peak are more sensitive to that."}, "notes": ["Charges from +4 to −4 were calculated, in a supercell of 128 atoms whose images lie 10.2 Å apart. There, at one mean-value k-point, away from Γ, VASP relaxed 30 defect structures with PBEsol, and then, with r²SCAN, the best at each charge that the defect held. A relaxation stops, often at its first step in the second functional, once it is predicted to gain under 4 meV more in the first or 8 meV in the second, and that gain is counted. One that runs out of steps may have up to 50 meV left. The size correction (after Kumagai and Oba) uses a static permittivity of 10.9 to 17.4 by axis.", "The remaining notes are on the crystal's structure and ground state.", "A real form can lie above another if it is made at high pressure or temperature. DFT can also misrank two forms, as r²SCAN puts rutile above anatase, and hcp Co above bcc.", "The gap in r²SCAN is typically 20 to 30% too narrow, by our tests."], "caution": "Some of these results are doubtful; see the notes after them.", "values": {"host_band_gap_eV": 4.75, "stable_charges": null, "transition_levels": [{"charges": "+4/+2", "above_valence_band_eV": 1.83, "below_conduction_band_eV": 2.92}, {"charges": "+2/0", "above_valence_band_eV": 2.47, "below_conduction_band_eV": 2.28}, {"charges": "0/-1", "above_valence_band_eV": 2.62, "below_conduction_band_eV": 2.13}, {"charges": "-1/-2", "above_valence_band_eV": null, "below_conduction_band_eV": null}, {"charges": "-2/-4", "above_valence_band_eV": null, "below_conduction_band_eV": null}], "formation_energy_with_fermi_level_at_valence_band_top_eV": {"+4": -3.14, "+3": -0.36, "+2": 0.51, "+1": 3.54, "0": 5.45, "-1": 8.06, "-2": null, "-3": 16.61, "-4": 20.86}, "formation_energy_with_fermi_level_in_mid_gap_eV": 5.26, "growth_for_these_energies": {"favours_the_defect": "most", "chemical_potentials_from_elements_at_0_K_eV": {"Si": -0.21}, "in_equilibrium_with": ["solid Ca₂Si₅N₈ from the Materials Project", "solid CaSi from the Materials Project"]}, "opposite_growth": {"chemical_potentials_from_elements_at_0_K_eV": {"Si": -2.35}, "in_equilibrium_with": ["N₂ gas at 1000 K and 1 bar", "solid Ca₅Si₂N₆ from the Materials Project"], "adds_to_formation_energy_eV": 2.14}, "unpaired_electrons": {"+4": 0, "+2": 0, "0": 0, "-1": 1, "-2": 0, "-4": 0}, "capture_of_a_carrier": {"charge_before": -1, "captures": "hole", "zero_phonon_line_eV": 2.62, "relaxation_energy_eV": 0.75, "mean_phonon_energy_meV": 69, "huang_rhys_factor": 10.8, "classical_barrier_to_nonradiative_capture_eV": 1.17, "emission_peak_if_radiative_eV": 1.87, "emission_width_at_300_K_eV": 0.57}}, "structure": {"cell": {"a": 5.121, "b": 10.196, "c": 14.788}, "sites": [["Ca", "8c", 0.1521, 0.2257, 0.1875], ["Ca", "8c", 0.241, 0.509, 0.5651], ["Si", "8c", 0.1837, 0.23, 0.4373], ["Si", "8c", 0.2272, 0.5163, 0.812], ["N", "8c", 0.0949, 0.5232, 0.2156], ["N", "8c", 0.1486, 0.7231, 0.0354], ["N", "8c", 0.1953, 0.5732, 0.4091], ["N", "8c", 0.2234, 0.1799, 0.8382]], "relaxed_in": "r²SCAN", "starting_structure": "a measured one from the Crystallography Open Database"}, "ground_state": {"method": "r²SCAN", "program": "our DFT code", "energy_above_hull_meV_per_atom": 14, "magnetic_order": "none"}, "notes_on_the_results": {"notes": ["Aligned by the mean electrostatic potential, HSE06's valence-band top lies 0.59 eV below r²SCAN's, and its conduction-band bottom 0.15 eV above r²SCAN's, whose gap is 4.01 eV with the supercell's settings. Unless it is said below, a deep level stays put while those edges move, so its depth changes by that edge's shift.", "The formation energies and levels are from single points in our DFT code with r²SCAN, at the same k-point, on the structures that VASP relaxed: the perfect cell's and the defect's at charges of +4, +3, +2, +1, 0, −1, −2, −3 and −4. The elements' energies are our DFT code's too, as the chemical potentials are. The structures, the spins, the orbitals that decide which states count and the relaxation that follows a capture are VASP's. So are r²SCAN's own gap and band edges above, and the energy by which the perfect crystal traps a carrier, which therefore compares only roughly with the energies here.", "The level (+4/+2) takes more than one electron at once (negative U), and there the charge +3 lies 0.95 eV higher. The level (+2/0) takes more than one electron at once (negative U), and there the charge +1 lies 0.56 eV higher.", "At a charge of +2, it has 3 N at 1.83 Å, and one Ca atom has moved 1.2 Å away from it. At a charge of +4, it has 4 N at 1.63 to 1.91 Å, and one Si atom has moved 1.2 Å away from it. At a charge of 0, it has 1 N at 1.70 Å, and 2 N atoms have moved 1.0 to 1.2 Å away from it. At a charge of −1, with one unpaired electron and 42% of the atoms' spin on one Si, it has 1 N at 1.76 Å, and 2 N atoms have moved 1.1 to 1.3 Å away from it. At a charge of −4, it has 1 N at 1.86 Å and 1 Si at 2.21 Å, and 3 N atoms have moved 1.0 to 1.4 Å off their sites.", "At a charge of −2 it or the atoms near it can rearrange, but the best such structure that was found misses being stable by 0.34 eV where it comes nearest: it has 1 N at 1.80 Å and 1 Si at 2.19 Å, and one N atom has moved 1.8 Å away from it.", "From its element at 0 K, whatever else that would form, it costs 0.21 eV less.", "At a charge of −1 the defect can capture a hole from the valence-band top, which frees 2.62 eV. The atoms then move, by 2.9 amu^½ Å in mass-weighted distance, and give 0.75 eV to phonons, so the emission peaks at 1.87 eV. Of that relaxation, 0.24 eV is the correction for the cell's size, mostly for the ions' polarisation beyond it. The motion and its forces are only those within the cell. By the forces that set off that motion, the phonons' mean energy is 69 meV, and so the Huang–Rhys factor is 11. That makes the band 0.53 eV wide at half its height in the cold, and 0.57 eV at 300 K. The two states' parabolas cross 1.2 eV up, which is the classical barrier to capture without light. Any error in HSE06's gap passes into these energies. Stiff modes rule the phonons' mean energy, so the Huang–Rhys factor is a lower bound. The hole is taken from its band's edge, though by this method it first traps itself in this crystal, by perhaps 0.26 eV, which would lower the zero-phonon line by as much. In our tests in GaN, this method's emission peaks were 0.15 to 0.9 eV too low.", "At a charge of 0 at least one starting structure didn't settle, or rearranged the whole cell, and is left out.", "The closed shell at a charge of −2 came out unstable beside a stable open one, from whose structure it wasn't started. So a lower form or spin of it may have been missed, and its energy and levels aren't settled.", "These numbers aren't settled, and are only for information. The charges that came out stable are +4, +2, 0, −1 and −4. With the Fermi level at the valence-band top, the formation energy came out at 12.67 eV at a charge of −2. Counted from the valence-band top, the runs put the level (−1/−4) at 4.26 eV.", "N₂ is taken as no richer than at 1000 K and 1 bar, and all else is at 0 K. With the Fermi level less than 0.79 eV above the valence-band top its energy is below zero, so it would form until it had pushed the Fermi level back.", "The size correction reaches 1.7 eV, so the energy at a charge of +4 is less sure. Each charge's spin was chosen at a k-point that splits degenerate levels, and in PBEsol unless another came close there, so a higher one may be the true one. Only its likeliest places were calculated, so a lower one may have been missed. Only the nearest neighbours are listed, so longer bonds may be left out. HSE06 often makes so wide a gap too narrow, by a few tenths of an eV or, in the widest, by over 2 eV, so levels may lie further from one edge or both than is given, and one just inside the true gap may be missed. The edges' error also passes into the formation energies of charged states, and of those with a shallow or localised carrier.", "The remaining notes are on the crystal's structure and ground state.", "The crystal lies 14 meV per atom above another structure of this formula, one from our own calculations in space group P2_12_12_1."]}, "run_times": {"this_property": ["Our DFT code, r²SCAN single point (64 atoms, 16 k-points): 15 s on 16 vCPUs (AMD EPYC).", "Our DFT code, r²SCAN single point, 10 runs (1 k-point): from 33 s (129 atoms, charged cell) to 2.7 min (129 atoms, spin-polarised, charged cell) on 4 vCPUs (Intel Xeon), summing to 14 min.", "Our DFT code, HSE06 single point with band energies (64 atoms, 8 k-points, bands at 1 k-point): 3.4 min on 32 vCPUs (AMD EPYC).", "Our DFT code, r²SCAN single point with band energies (64 atoms, 30 k-points, bands at 4 k-points): 25 s on 16 vCPUs (AMD EPYC).", "Our DFT code, r²SCAN DFPT Γ-point phonons, permittivity and Born charges with their ground state (64 atoms, 16 k-points, further k-points of its own for the field's response): 5.7 min on 16 vCPUs (AMD EPYC).", "pydefect, finite-size charge corrections, 35 runs: 2 to 4 s each on 4 vCPUs (AMD EPYC), summing to 1.7 min.", "Its runs, timed or not, include those on the perfect crystal, and any on an element, but not those behind its hull of competing phases."]}}